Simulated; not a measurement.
{"formula": "MoCr5Si2", "space_group": "P-4m2", "property": "Bader charges", "method": {"name": "r²SCAN, with Bader's analysis of the density", "program": "our DFT code", "known_error": "In our tests on over 100 crystals, our DFT code's and VASP's mean charges of an element differed by 0.01 e in the median, and by about 0.3 e at most, in perchlorates, where our DFT code's match a calculation with all the electrons."}, "notes": ["A Bader charge is not an oxidation state: in a salt it's usually smaller, and in an alloy it also counts how the atoms share the space.", "Our own script averages the atoms' charges, and gives any maximum of the density on a bond between two like atoms of a non-metal or metalloid to those atoms.", "Electrons between the atoms, as in an electride, count as an atom's unless the density has a maximum there.", "The remaining notes are on the crystal's structure and ground state.", "r²SCAN puts the magnetic metals Cr, Fe and Co too low in energy beside many of their compounds, so one that has been made can seem unstable, most of all where that element is among its competing phases.", "r²SCAN can give a metal moments that are too large, or that the real one lacks, and can choose the wrong order."], "caution": "The crystal's structure or ground state is in some doubt; see the notes after the results.", "values": {"mean_charges_e": {"Mo": -0.07, "Cr": 0.36, "Si": -0.87}, "mean_basin_volumes_Å3": {"Mo": 14.6, "Cr": 10.7, "Si": 14.7}}, "structure": {"cell": {"a": 4.583, "c": 4.637}, "sites": [["Mo", "1a", 0, 0, 0], ["Cr", "1d", 0, 0, 0.5], ["Cr", "4k", 0.253, 0.5, 0.2491], ["Si", "2g", 0, 0.5, 0.7394]], "relaxed_in": "r²SCAN", "starting_structure": "a calculated one from the Open Quantum Materials Database"}, "ground_state": {"method": "r²SCAN", "program": "our DFT code", "energy_above_hull_meV_per_atom": 43, "magnetic_order": "antiferromagnetic"}, "notes_on_the_results": {"notes": ["The remaining notes are on the crystal's structure and ground state.", "In its magnetic order, a distortion strains the crystal by up to 0.2%, which is averaged out in the structure that is given."]}, "run_times": {"this_property": ["Our DFT code, r²SCAN single point with Bader charges (8 atoms, 896 k-points, spin-polarised): 97 s on 16 vCPUs (AMD EPYC)."]}}